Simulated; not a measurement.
{"formula": "HfNi7As2", "space_group": "I4/mmm", "property": "magnetic ground state among collinear orders", "method": {"name": "r²SCAN", "program": "dft", "known_error": "On metals of V to Ni other than oxides and halides in our tests, it told rightly whether a magnet has a net moment or is an antiferromagnet in 82 of 96, made strong magnets' net moments 14% too large on average, and gave moments to 13 of 22 that have no magnetic order. Its competing phases and elements may have used any of our builds. Put on one zero, their energies agreed within 0.13 meV per atom in nine of ten, but about one magnetic run in fifty ended in another state."}, "notes": ["The moments are spins alone, and a site's is that within a sphere whose radius is about 0.4 of its atom's shortest bond.", "A label such as Ni2 counts that element's sites, in the structure's order.", "The values with spin–orbit coupling rest on a further run, with no atom moved and the spins started along c. All the others leave it out.", "The polarisation is averaged over about 0.1 eV.", "Moments that are too large can reverse the polarisation's sign, as they do in iron.", "In our tests r²SCAN made most magnetic metals' net moments too large, a few by over half. A weak moment can be several times too large, and even a large one may not be real."], "caution": "Some of these results are doubtful; see the notes after them.", "values": {"magnetic_order": "ferromagnetic", "kind_of_order_is_decided_in_this_method": false, "net_moment_μB_per_formula_unit": 0.76, "magnetisation_T": 0.068, "site_moments_μB": {"Ni2": 0.32}, "spin_polarisation_at_fermi_level_percent": 7, "with_spin_orbit": {"sizes_of_spin_moments_μB": {"Ni": {"from": 0.01, "to": 0.3}}, "net_spin_moment_μB_per_formula_unit": 0.72}, "without_it_on_the_same_k_points": {"sizes_of_spin_moments_μB": {"Ni": {"from": 0.01, "to": 0.31}}, "net_spin_moment_μB_per_formula_unit": 0.73}, "list_of_orders": [{"order": "parallel spins", "energy_meV_per_magnetic_atom": 0}, {"order": "spins opposed in all of the Ni2–Ni2 pairs at 9.47 Å", "energy_meV_per_magnetic_atom": 0.9}, {"order": "no moments", "energy_meV_per_magnetic_atom": 9.1}]}, "structure": {"cell": {"a": 3.707, "c": 18.946}, "sites": [["Hf", "2a", 0, 0, 0], ["Ni", "2b", 0, 0, 0.5], ["Ni", "4d", 0, 0.5, 0.25], ["Ni", "8g", 0, 0.5, 0.0981], ["As", "4e", 0, 0, 0.3259]], "relaxed_in": "r²SCAN", "starting_structure": "a calculated one from the Alexandria database"}, "ground_state": {"method": "r²SCAN", "program": "dft", "energy_above_hull_meV_per_atom": 47}, "notes_on_the_results": {"notes": ["By their coarse meshes of k-points, the list's energies can be several meV off.", "The magnetic order is undecided, since the lowest states are too close to rank with confidence. One of them has opposed spins and no net moment, and the values are for another. DFT often gives a metal weak moments that the real one lacks, so this one's may not be real.", "This is the lowest state found from 11 collinear starts. The list's distances and energies, per magnetic atom, are from rougher runs with fewer k-points, on the structure relaxed from parallel spins. With the full k-points, and relaxed only where that promised a gain, the best other state lies within 0.1 meV per magnetic atom of it. The atoms that count as magnetic here are 2/7 of the Ni."]}}